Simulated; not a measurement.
{"formula": "YB3O6", "space_group": "Ibam", "property": "point defect", "of": {"defect": "B vacancy", "site": ["B", "4b", 0.5, 0, 0.25]}, "method": {"name": "HSE06 supercell at one k-point, with the atoms held where r²SCAN left them after a search in PBEsol, and corrected for its size", "program": "VASP 6.6.1, with our DFT code for the band gap and the permittivities, and pydefect 0.10.1 for the correction", "known_error": "This sort of defect wasn't checked systematically, but donors' levels deeper than 0.1 eV were 0.3 eV from measured ones on average, and anion vacancies' 0.5 eV; it binds localised holes less deeply than our study in r²SCAN, by up to 2 eV in the widest gaps."}, "notes": ["Only the nearest neighbours are listed, so longer bonds may be left out.", "The remaining notes are on the crystal's structure and ground state.", "The gap in r²SCAN is typically 20 to 30% too narrow, by our tests."], "caution": "Some of these results are doubtful; see the notes after them.", "structure": {"cell": {"a": 6.062, "b": 8.327, "c": 7.759}, "sites": [["Y", "4a", 0, 0, 0.25], ["B", "4b", 0.5, 0, 0.25], ["B", "8j", 0.1199, 0.3142, 0], ["O", "8j", 0.0664, 0.1588, 0], ["O", "16k", 0.1529, 0.3997, 0.1519]], "relaxed_in": "r²SCAN", "starting_structure": "a calculated one from the Materials Project"}, "values": {"host_band_gap_eV": 6.93, "stable_charges": [3, 1, 0, -1, -2, -3], "further_charges_may_be_stable": true, "transition_levels": [{"charges": "+3/+1", "above_valence_band_eV": 0.29, "below_conduction_band_eV": 6.64}, {"charges": "+1/0", "above_valence_band_eV": 1.38, "below_conduction_band_eV": 5.55}, {"charges": "0/-1", "above_valence_band_eV": 1.81, "below_conduction_band_eV": 5.12}, {"charges": "-1/-2", "above_valence_band_eV": 2.28, "below_conduction_band_eV": 4.65}, {"charges": "-2/-3", "above_valence_band_eV": 2.42, "below_conduction_band_eV": 4.51}]}, "ground_state": {"method": "r²SCAN", "program": "our DFT code", "energy_above_hull_meV_per_atom": 0, "magnetic_order": "none"}, "notes_on_the_results": {"notes": ["Charges from +3 to −3 were calculated, in a supercell of 80 atoms whose images lie 9.8 Å apart. There, at one mean-value k-point, away from Γ, VASP relaxed 49 defect structures with PBEsol, and then, with r²SCAN, the best at each charge that the defect held. A relaxation stops, often at its first step in the second functional, once it is predicted to gain under 4 meV more in the first or 8 meV in the second, and that gain is counted. One that runs out of steps may have up to 50 meV left. The size correction (after Kumagai and Oba) uses a static permittivity of 7.4 to 8.9 by axis. Of two sites it is on the one that is lowest at a charge of −3, by 1.07 eV in PBEsol. Its other charges were started only there, and on another site its levels may differ.", "VASP then ran HSE06 on seven of the defect's structures and on the perfect cell, with the atoms held. Those are the states that were stable in r²SCAN or might become so, and the hybrid hasn't tested any other charge. The valence-band top is the perfect cell's highest level, moved by r²SCAN's step from its k-point to the true top, and the gap of 6.9 eV is HSE06's by our DFT code.", "As the Fermi level rises through the gap, the defect's charge goes from +3 to +1, then 0, then −1, then −2, then −3. (+3/+1) lies 0.29 eV above the valence-band top and 6.64 eV below the conduction-band bottom. It takes more than one electron at once, but there the charge +2 lies 0.04 eV higher, so near that a negative U isn't shown. (+1/0) lies 1.38 eV above the valence-band top and 5.55 eV below the conduction-band bottom. (0/−1) lies 1.81 eV above the valence-band top and 5.12 eV below the conduction-band bottom. (−1/−2) lies 2.28 eV above the valence-band top and 4.65 eV below the conduction-band bottom. (−2/−3) lies 2.42 eV above the valence-band top and 4.51 eV below the conduction-band bottom.", "Counting from the valence-band top, the study from r²SCAN's energies, in the same gap, has (+2/+1) at 0.54 eV; (+1/0) at 1.24 eV; (0/−2) unsettled at 1.59 eV; (−2/−3) at 3.22 eV. That study's energy at a charge of −2 isn't plain r²SCAN's, whose self-interaction tends to spread a carrier. The trapped hole's energy is taken from its orbital, as calculated in the same structure without that carrier.", "At a charge of −3, its 4 nearest O (at first 1.46 Å away) move about 0.45 Å outwards. At a charge of −2, with one unpaired electron and 74% of the atoms' spin on one O, its 4 nearest O (at first 1.46 Å away) move by 0.1 to 0.6 Å outwards. At a charge of −1, its 4 nearest O (at first 1.46 Å away) move by up to 0.6 Å outwards and 0.4 Å inwards, and two O have formed a bond of 1.48 Å. At a charge of 0, with one unpaired electron and 95% of the atoms' spin on two O, one O atom nearby moves 1.5 Å, and then has 1 O at 1.33 Å, while one other O atom moves 0.8 Å towards the site. At a charge of +1, one O atom nearby moves 1.4 Å, into the empty site, and then has 2 O at 1.43 to 1.49 Å, while one other O atom moves 0.9 Å towards the site.", "At a charge of +2, HSE06 leaves a force of 1.2 eV/Å, net of any in the perfect cell, on an atom of a localised state that misses being stable by 0.04 eV, so that state might gain up to some tenths of an eV by relaxing. With self-interaction taken out, the study in r²SCAN traps a hole 3.22 eV from the valence-band top, at a charge of −2. Methods can differ by half an eV or more on such a carrier, even on one structure.", "It didn't settle on every site, so a lower one may have been missed. At a charge of −1 or above, the vacancy's holes can bond the anions around it in many ways. So further starting structures brought those anions together, or moved one towards the empty site. The most promising new structures, if any, were also relaxed in r²SCAN, and count where it finds them clearly lower. A still lower one isn't ruled out. That near the valence-band top, and at so high a charge, (+3/+1) may not lie in the gap at all, given the error of the correction for the cell's size.", "The charge −2 is stable by only 0.07 eV, which is within this method's error, so it may not be stable at all. In the study in r²SCAN, the last hole at a charge of +3 is bound hardly more deeply, if at all, than one that traps itself in the perfect crystal, which gains 0.52 eV with its self-interaction avoided. So it may belong or pass to the host, and that charge may not be stable. HSE06 often makes so wide a gap too narrow, by a few tenths of an eV or, in the widest, by over 2 eV, so levels may lie further from one edge or both than is given, and one just inside the true gap may be missed.", "Another form of this crystal is 1 meV per atom lower, so this one may be unstable to a distortion that this supercell can't hold.", "The remaining notes are on the crystal's structure and ground state.", "The crystal's relaxation began in space group C2/c with 20 atoms in the primitive cell, and ended within 0.03 Å of the higher symmetry of space group Ibam."]}, "run_times": {"this_property": ["Our DFT code, r²SCAN single point (20 atoms, 45 k-points): 13 s on 4 vCPUs (Intel Xeon).", "Our DFT code, r²SCAN single point (20 atoms, 6×6×6 k-mesh): 7 s on 16 vCPUs (AMD EPYC).", "Our DFT code, HSE06 single point with band energies (20 atoms, 3×3×3 k-mesh, bands at 1 k-point): 21 s on 16 vCPUs (AMD EPYC).", "Our DFT code, r²SCAN single point with band energies (20 atoms, 100 k-points, bands at 4 k-points): 10 s on 4 vCPUs (Intel Xeon).", "Our DFT code, r²SCAN DFPT Γ-point phonons, permittivity and Born charges with their ground state (20 atoms, 45 k-points, further k-points of its own for the field's response): 19 s on 16 vCPUs (AMD EPYC).", "pydefect, finite-size charge corrections, 64 runs: 2 to 6 s each on 4 vCPUs, summing to 2.6 min.", "Its runs, timed or not, include those on the perfect crystal, and the semilocal search for the defect's structures."]}}